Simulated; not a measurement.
{"formula": "La2MgPd4Al3", "space_group": "P-4m2", "property": "relaxed structure and formation energy", "method": {"name": "r²SCAN", "program": "dft", "known_error": "On alloys and other crystals with few anions or none in our tests, it missed measured formation enthalpies by 0.05 eV per atom and volumes by 1.5% on average. Its competing phases and elements may have used any of our builds. Put on one zero, their energies agreed within 0.13 meV per atom in nine of ten, but about one magnetic run in fifty ended in another state."}, "notes": ["A learned potential took the relaxation's first steps, and DFT finished it. No distortion of lower symmetry was looked for, except any that an order of spins or orbitals brings, so the crystal may be unstable against one.", "The hull is built from a list of measured and predicted phases of these elements, in the same method. Most of those were relaxed by a learned potential and then loosely by DFT, which in a few left the potential's cell as it was.", "In our tests the cohesive energies of 22 transition metals missed by 0.4 eV per atom on average, and a compound carries its elements' errors in proportion.", "The states at the Fermi level are averaged over about 0.1 eV.", "A label such as Pd1 counts that element's sites, in the structure's order.", "Our list of phases has no other structure of this formula, so none was compared."], "structure": {"cell": {"a": 4.411, "c": 10.371}, "sites": [["La", "2g", 0, 0.5, 0.258], ["Mg", "1a", 0, 0, 0], ["Pd", "1c", 0.5, 0.5, 0.5], ["Pd", "1d", 0, 0, 0.5], ["Pd", "2g", 0, 0.5, 0.8616], ["Al", "1b", 0.5, 0.5, 0], ["Al", "2g", 0, 0.5, 0.6169]], "relaxed_in": "r²SCAN", "before_relaxation": {"source": "a calculated one from the Alexandria database", "space_group": "P-4m2", "cell": {"a": 4.398, "c": 10.532}, "sites": [["La", "2g", 0, 0.5, 0.2574], ["Mg", "1a", 0, 0, 0], ["Pd", "1c", 0.5, 0.5, 0.5], ["Pd", "1d", 0, 0, 0.5], ["Pd", "2g", 0, 0.5, 0.8608], ["Al", "1b", 0.5, 0.5, 0], ["Al", "2g", 0, 0.5, 0.6195]]}}, "values": {"formation_energy_eV_per_atom": -0.828, "energy_above_hull_meV_per_atom": 22, "cohesive_energy_eV_per_atom": 4.5, "band_gap_eV": 0.0, "states_at_fermi_level_per_eV_per_atom": 0.68, "unenhanced_sommerfeld_coefficient_mJ_per_K2_per_mol_of_atoms": 1.61, "density_g_per_cm3": 6.66, "volume_Å3_per_atom": 20.18, "magnetic_order": "none", "dimensions_of_bonding": 3, "is_polar": false, "nearest_neighbours_Å": {"Pd–Al": 2.52, "Mg–Pd": 2.63, "La–Pd": 3.34}, "neighbours": {"La": "8 Pd (4 at 3.34 and 4 at 3.36 Å), 6 Al (4 at 3.38 and 2 at 3.47 Å) and 2 Mg at 3.47 Å", "Mg": "4 Pd at 2.63 Å, 4 Al at 3.12 Å and 4 La at 3.47 Å [distorted cuboctahedron]", "Pd1 and Pd2": "4 Al at 2.52 Å, 4 Pd at 3.12 Å and 4 La at 3.34 Å", "Pd3": "3 Al (1 at 2.54 and 2 at 2.63 Å), 2 Mg at 2.63 Å and 4 La at 3.36 Å", "Al1": "4 Pd at 2.63 Å, 4 Mg at 3.12 Å and 4 La at 3.47 Å [distorted cuboctahedron]", "Al2": "5 Pd (4 at 2.52 and 1 at 2.54 Å) and 4 La at 3.38 Å"}, "shortest_distances_of_other_pairs_Å": {"Al–Al": 3.95}, "lowest_mixture_of_other_formulas": [{"formula": "La3Pd4Al4", "space_group": "Immm", "share_of_atoms": 0.733, "formation_energy_eV_per_atom": -0.875, "structure_is_from": "Alexandria"}, {"formula": "Mg5Pd6Al", "space_group": "Immm", "share_of_atoms": 0.2, "formation_energy_eV_per_atom": -0.761, "structure_is_from": "Alexandria"}, {"formula": "MgPd2Al", "space_group": "P4/mmm", "share_of_atoms": 0.067, "formation_energy_eV_per_atom": -0.838, "structure_is_from": "Alexandria"}], "energy_above_that_mixture_meV_per_atom": 22}, "notes_on_the_results": {"notes": ["The formation energy is relative to double hcp La, hcp Mg, fcc Pd (ferromagnetic in r²SCAN, unlike the real metal; the moments lower that metal by about 10 meV per Pd atom) and fcc Al.", "No lower state came from starting with parallel or opposed spins."]}, "run_times": {"relaxation_and_ground_state": ["The learned potential PET-MAD, first guess at the structure, which DFT may not use (10 atoms): 18 s on 4 vCPUs (AMD EPYC).", "r²SCAN single point, 15 runs (10 atoms): from 12 s (196 k-points, light settings) to 33 s (192 k-points, spin-polarised, light settings) on 4 vCPUs (AMD EPYC), summing to 6.0 min.", "r²SCAN single point, 4 runs (20 atoms, spin-polarised, light settings): from 17 s (98 k-points) to 26 s (96 k-points) on 16 vCPUs (AMD EPYC), summing to 82 s.", "r²SCAN relaxation (10 atoms, 196 k-points, 5 steps): 13 s on 16 vCPUs (AMD EPYC).", "r²SCAN single point with band energies (10 atoms, 256 k-points, bands at 115 k-points): 19 s on 16 vCPUs (AMD EPYC).", "Together these used 56 vCPU-minutes."]}}